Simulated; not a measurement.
{"film": "fluorosilicate glass (SiOF) with 7% F", "guest": "Ag", "charge": "0", "method": "Plane-wave PAW DFT in our DFT code, at Γ, in fixed periodic cells with one added atom of the guest. Many starts were proposed by a learned potential, and r²SCAN found every structure here, with a cutoff of 330 eV, coarse grids and a held total spin. Energies are single points at those structures, with a free spin and the program's search for lower electronic states, in r²SCAN, r²SCAN+rVV10 and PBEsol at 570 eV, and in HSE06 and DD-PBE0 at 510 eV. (The cutoffs are smooth, and the program's warnings quote their upper ends, 10% higher.) Another method may prefer another site, spin or path than r²SCAN's. DD-PBE0 is PBE0 with 1/ε∞ of exact exchange, here 0.48. A full shell with a wide gap was tested for a magnetic state only in r²SCAN. There is no spin–orbit coupling, and no thermal or zero-point term. A cell's highest filled and lowest empty Kohn–Sham levels are given where they lie at the guest, shifted for its images, which can put them outside the gap.", "cells": "The film is modelled by 5 periodic cells, with no surface, which were chosen from 12 for a low energy and a wide gap. Each was built from chosen groups, with no dangling bond, by Wooten, Winer and Weaire's bond switching on our own rough springs, at a chosen 2.1 g/cm³, so its chemistry is assumed, and a deposited film has more defects. The learned potential PET-MAD-S 1.6 then relaxed each, with or without a brief anneal, and kept whichever of 50 or more local disturbances lowered it, and r²SCAN+rVV10 relaxed it to zero stress. This record uses 3 of them.", "check_against_measurements": "This film and charge haven't been checked. In the method's main check, which it missed, singly charged ions' barriers in SiO₂ and As₂Se₃ were about a quarter too low. Six looser comparisons were from 56% too low to 31% too high, and four disputed or doubtful measurements were missed by factors of 2 to 9.", "known_errors": "Cells' barriers scatter by a median 21% of their mean. A missed chain leaves a barrier too high, and a missed site too low. Searched twice as hard from another seed, 11 barriers under 2.8 eV moved by a mean of 7% (37% at worst). Higher ones are usually too high: 11 moved by a mean of 12% (39% at worst), mostly downwards. The RPA, at r²SCAN's structures, differed from 113 full shells' barriers by a mean of 4%, and VASP's r²SCAN from 14 barriers by 1%. In cells four times as large, 9 barriers at charge +1 moved by a mean of 1.4%, and 3 other saddles weren't found again. Real films have rarer and deeper traps, and other defects, than a few small cells do.", "film_alone": {"atoms_in_a_cell": {"Si": 36, "F": 8, "O": 68}, "density_g_per_cm3": 2.2, "r²SCAN_permittivity_at_Γ_as_a_median_of_three_cells": {"static": 3.58, "optical": 2.07}, "gap_at_Γ_eV": {"r²SCAN": 6.57, "r²SCAN+rVV10": 6.45, "PBEsol": 5.86, "HSE06": 7.68, "DD-PBE0": 10.86}}, "definitions": "A cell's barrier is the highest top on the lowest chain of hops found that takes the guest from its lowest site to a site at least 10 Å away, and counts from the lowest site. The search, in r²SCAN, pulled the guest from the low sites in many directions, ran elastic bands between some of them, converged the saddles that mattered, and relaxed to both sides of each. The other methods were run only at the first site and r²SCAN's one or two highest tops, so they can miss their own highest. It's that atom's own barrier, with no field and no other defect. The charge is the whole cell's, and the barrier has no correction for its images. The film's strain energy is that of its atoms as they stand, with the guest taken away, over the untouched film. Its lasting change compares the last site with the first, each emptied and relaxed. Two of the film's atoms count as bonded up to 0.33 Å over their covalent radii's sum, unless both are Si, Ge, B or P and they share two or more N, O or C neighbours. A bond is listed as broken or made only if their distance also changes by over 0.5 Å, and a metal's contacts with metals, Si or Ge aren't listed.", "this_charge's_mean_energy_over_the_stablest_at_mid-gap_eV": {"r²SCAN": 0.9, "HSE06": 1.17}, "mean_barrier_eV": {"r²SCAN": 0.8, "r²SCAN+rVV10": 0.76, "PBEsol": 0.61, "HSE06": 0.99, "DD-PBE0": 1.05}, "methods_spread_percent_of_r²SCAN's": 55, "methods_agree_on_the_cells'_order": true, "rates": {"about": "log₁₀ of the rate a second of such a move, from each method's mean barrier, with an assumed prefactor of 10¹³ a second, no field, and the film and the charge unchanged. An error of 0.2 eV is 1.5 powers of ten at 400 °C.", "100 °C": {"r²SCAN": 2.2, "r²SCAN+rVV10": 2.7, "PBEsol": 4.8, "HSE06": -0.4, "DD-PBE0": -1.2, "r²SCAN's_slowest_and_fastest_cells": [1.2, 3.6]}, "400 °C": {"r²SCAN": 7.0, "r²SCAN+rVV10": 7.3, "PBEsol": 8.4, "HSE06": 5.6, "DD-PBE0": 5.1, "r²SCAN's_slowest_and_fastest_cells": [6.4, 7.8]}}, "by_cell": {"cell 1": {"search": "131 pulls and 5 bands met 22 sites and 8 converged saddles, in 3,385 force calls, until nothing was left to try.", "barrier_eV": {"r²SCAN": 0.83, "r²SCAN+rVV10": 0.8, "PBEsol": 0.6, "HSE06": 1.01, "DD-PBE0": 1.09}, "r²SCAN": {"lowest_site": {"film's_bonds_changed": "none", "neighbours_Å": "none (the nearest is F at 3.07)", "guest's_Bader_charge_e": 0.12, "cell's_moment_μB": 1.0, "guest's_Hirshfeld_moment_μB": 0.7, "highest_filled_level": {"over_the_film's_valence_edge_eV": 4.17, "share_on_the_guest": 0.69}, "lowest_empty_level": {"over_the_film's_valence_edge_eV": 5.21, "share_on_the_guest": 0.62}, "film's_strain_energy_eV": 0.01, "atoms_within_3.6_Å_of_the_guest_xyz": "F -0.69 2.67 -1.36; O -1.21 -2.86 -0.97; O -1.66 -2.05 2.00; O -3.02 0.14 1.40; O 2.57 1.29 -1.76; F -0.24 0.34 -3.49; O 3.43 -0.84 -0.49"}, "highest_top": {"distance_from_the_lowest_site_Å": 2.9, "film's_bonds_changed_since_then": "none", "neighbours_Å": "O 2.55, O 2.70", "guest's_Bader_charge_e": 0.15, "cell's_moment_μB": 1.0, "guest's_Hirshfeld_moment_μB": 0.54, "highest_filled_level": {"over_the_film's_valence_edge_eV": 4.8, "share_on_the_guest": 0.54}, "lowest_empty_level": {"over_the_film's_valence_edge_eV": 5.61, "share_on_the_guest": 0.46}, "film's_strain_energy_eV": 0.31, "atoms_within_3.6_Å_of_the_guest_xyz": "O -0.22 1.18 2.24; O 1.52 -2.03 -0.92; O 0.02 -0.63 -2.70; O 1.06 -1.13 2.42; O -1.58 1.47 -1.95; Si 0.37 -2.09 -2.07; Si -0.11 -0.22 3.06; O -1.39 2.72 0.35; O -0.97 -2.73 -1.49; Si -1.27 0.30 -3.01; Si -1.11 2.48 1.91; O -1.50 -1.03 2.99; O -1.69 -2.88 1.09; Si -2.32 2.50 -0.95"}, "hops": [{"top_eV": 0.83, "neighbours_at_the_top_Å": "O 2.55, O 2.70", "next_site_eV": 0.15, "neighbours_there_Å": "none (the nearest is O at 2.92)", "guest_moves_Å": 9.0, "film's_largest_move_Å": 0.2, "lesser_sites_passed": 1}, {"top_eV": 0.44, "neighbours_at_the_top_Å": "O 2.70, O 2.70", "next_site_eV": 0.0, "neighbours_there_Å": "none (the nearest is F at 3.07)", "guest_moves_Å": 5.0, "film's_largest_move_Å": 0.2}], "film's_bonds_changed_at_the_end": "none", "lasting_change_in_the_film_eV": 0.0}}, "cell 2": {"search": "80 pulls and 1 bands met 26 sites and 5 converged saddles, in 2,300 force calls, until nothing was left to try.", "barrier_eV": {"r²SCAN": 0.7, "r²SCAN+rVV10": 0.66, "PBEsol": 0.52, "HSE06": 0.87, "DD-PBE0": 0.9}, "r²SCAN": {"lowest_site": {"film's_bonds_changed": "none", "neighbours_Å": "none (the nearest is F at 3.03)", "guest's_Bader_charge_e": 0.12, "cell's_moment_μB": 1.0, "guest's_Hirshfeld_moment_μB": 0.7, "highest_filled_level": {"over_the_film's_valence_edge_eV": 4.27, "share_on_the_guest": 0.69}, "lowest_empty_level": {"over_the_film's_valence_edge_eV": 5.3, "share_on_the_guest": 0.62}, "film's_strain_energy_eV": 0.01, "atoms_within_3.6_Å_of_the_guest_xyz": "F 1.66 -2.19 1.27; O -0.77 -2.31 -2.12; O -0.09 3.20 0.47; O -1.91 1.90 1.91; O -2.08 -0.14 -2.76; O -1.73 -3.04 0.24; F -0.29 -1.64 3.12"}, "highest_top": {"distance_from_the_lowest_site_Å": 4.8, "film's_bonds_changed_since_then": "none", "neighbours_Å": "O 2.70", "guest's_Bader_charge_e": 0.14, "cell's_moment_μB": 1.0, "guest's_Hirshfeld_moment_μB": 0.57, "highest_filled_level": {"over_the_film's_valence_edge_eV": 4.65, "share_on_the_guest": 0.57}, "lowest_empty_level": {"over_the_film's_valence_edge_eV": 5.51, "share_on_the_guest": 0.5}, "film's_strain_energy_eV": 0.35, "atoms_within_3.6_Å_of_the_guest_xyz": "O 1.28 -1.51 -1.84; O -1.97 1.21 1.43; O -0.58 -0.64 2.66; O -1.24 2.44 -0.77; F 2.63 -1.04 0.31; Si 2.59 -0.80 -1.25; Si -2.07 -0.13 2.32; Si -2.50 1.97 0.12; O 2.67 0.77 -1.62; O -2.87 -1.30 1.54; Si 0.30 -1.62 -3.13"}, "hops": [{"top_eV": 0.7, "neighbours_at_the_top_Å": "O 2.70", "next_site_eV": 0.04, "neighbours_there_Å": "none (the nearest is O at 2.92)", "guest_moves_Å": 8.8, "film's_largest_move_Å": 0.1}, {"top_eV": 0.61, "neighbours_at_the_top_Å": "O 2.65", "next_site_eV": 0.0, "neighbours_there_Å": "none (the nearest is F at 3.03)", "guest_moves_Å": 6.1, "film's_largest_move_Å": 0.1}], "film's_bonds_changed_at_the_end": "none", "lasting_change_in_the_film_eV": 0.0}}, "cell 3": {"search": "390 pulls and 12 bands met 35 sites and 20 converged saddles, in 8,714 force calls, of which the last 3,595 gained little or nothing.", "barrier_eV": {"r²SCAN": 0.88, "r²SCAN+rVV10": 0.83, "PBEsol": 0.72, "HSE06": 1.1, "DD-PBE0": 1.16}, "r²SCAN": {"lowest_site": {"film's_bonds_changed": "none", "neighbours_Å": "none (the nearest is O at 3.18)", "guest's_Bader_charge_e": 0.11, "cell's_moment_μB": 1.0, "guest's_Hirshfeld_moment_μB": 0.7, "highest_filled_level": {"over_the_film's_valence_edge_eV": 3.98, "share_on_the_guest": 0.7}, "lowest_empty_level": {"over_the_film's_valence_edge_eV": 5.01, "share_on_the_guest": 0.64}, "film's_strain_energy_eV": 0.01, "atoms_within_3.6_Å_of_the_guest_xyz": "O -2.12 -2.06 -1.18; O 2.82 0.54 1.42; O 2.00 2.00 -1.87; O 2.98 -1.64 0.09; O -1.49 3.06 0.57; O 1.09 2.16 2.51; O -1.31 -3.11 1.12; F 0.05 -3.41 -1.04"}, "highest_top": {"distance_from_the_lowest_site_Å": 9.5, "film's_bonds_changed_since_then": "none", "neighbours_Å": "O 2.66", "guest's_Bader_charge_e": 0.17, "cell's_moment_μB": 1.0, "guest's_Hirshfeld_moment_μB": 0.55, "highest_filled_level": {"over_the_film's_valence_edge_eV": 4.6, "share_on_the_guest": 0.54}, "lowest_empty_level": {"over_the_film's_valence_edge_eV": 5.42, "share_on_the_guest": 0.46}, "film's_strain_energy_eV": 0.56, "atoms_within_3.6_Å_of_the_guest_xyz": "F 0.41 -2.59 -0.34; O 1.88 1.52 -1.10; F -2.81 -0.15 -0.24; O 1.76 -0.53 2.32; O 1.23 2.54 1.22; O -1.45 2.47 1.20; O -1.68 -1.93 -1.81; O -0.70 -1.36 2.74; Si -2.60 -0.60 -1.74; Si 0.42 -0.28 3.20; Si -0.12 2.54 2.11; O -0.07 1.26 3.08; O -2.03 0.60 -2.65; Si 1.86 1.08 -2.65; Si -0.69 -3.11 -1.35; Si 2.04 2.80 -0.12; O 0.41 1.33 -3.27"}, "hops": [{"top_eV": 0.35, "neighbours_at_the_top_Å": "F 2.55", "next_site_eV": 0.05, "neighbours_there_Å": "none (the nearest is F at 2.95)", "guest_moves_Å": 7.7, "film's_largest_move_Å": 0.2, "lesser_sites_passed": 1}, {"top_eV": 0.87, "neighbours_at_the_top_Å": "O 2.55", "next_site_eV": 0.67, "neighbours_there_Å": "F 2.61, O 2.69", "guest_moves_Å": 4.3, "film's_largest_move_Å": 0.5}, {"top_eV": 0.88, "neighbours_at_the_top_Å": "O 2.66", "next_site_eV": 0.7, "neighbours_there_Å": "O 2.65", "guest_moves_Å": 0.9, "film's_largest_move_Å": 1.9}], "film's_bonds_changed_at_the_end": "none", "lasting_change_in_the_film_eV": 0.31}}}, "run_times": ["further relaxations at one charge, in r²SCAN at the searches' cutoff, in our DFT code, 3 runs (113 atoms): 84 to 96 s each on one H100.", "a stretch of the search for hops, in r²SCAN at the searches' cutoff, in our DFT code, 3 runs (113 atoms): 495 to 1,897 s each on one H100.", "single points in r²SCAN, with the search for lower states, in our DFT code, 7 runs (112 to 113 atoms): 64 to 921 s each on 8 vCPUs (AMD EPYC 9755, Intel Xeon 6975P-C, Intel Xeon Platinum 8259CL).", "single points in r²SCAN, then r²SCAN+rVV10, then PBEsol, with the search for lower states, in our DFT code, 8 runs (113 atoms): 169 to 287 s each on 8 vCPUs (AMD EPYC 9755, Intel Xeon 6975P-C).", "single points in HSE06, then DD-PBE0, with the search for lower states, in our DFT code, 8 runs (113 atoms): 23 to 35 s each on one H100.", "relaxations of the film with the guest taken out, in r²SCAN at the searches' cutoff, in our DFT code, 3 runs (112 atoms): 76 to 141 s each on 4 vCPUs (AMD EPYC 9755)."]}